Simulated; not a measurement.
{"formula": "Ca2Cu(AsO4)2·2H2O", "space_group": "P2_1/c", "property": "magnetic ground state among collinear orders", "method": {"name": "r²SCAN+U (U = 3 eV on Cu)", "program": "dft", "known_error": "It can choose the wrong order, or give one to a crystal that really has none, and on three antiferromagnets of divalent Cu in our tests, r²SCAN with a U made the strongest coupling 1.3 to 1.9 times the measured one. Its competing phases and elements may have used one too. Put on one zero, their energies agreed within 0.13 meV per atom in nine of ten, but about one magnetic run in fifty ended in another state."}, "notes": ["The moments are spins alone, and a site's is that within a sphere whose radius is about 0.4 of its atom's shortest bond.", "A label such as O3 counts that element's sites, in the structure's order.", "In our tests on ten oxides and oxychlorides of divalent Cu, the gap in r²SCAN with a U missed measured ones by 0.4 eV on average, and was from 1.0 too narrow to 0.4 too wide."], "caution": "Some of these results are doubtful; see the notes after them.", "values": {"magnetic_order": "ferromagnetic", "kind_of_order_is_decided_in_this_method": false, "net_moment_μB_per_formula_unit": 1.0, "magnetisation_T": 0.057, "site_moments_μB": {"Cu": 0.75, "O3": 0.05}, "list_of_orders": [{"order": "spins opposed in none of the Cu–Cu pairs at 5.74 Å, all at 5.88 Å and none at 7.01 Å", "energy_meV_per_magnetic_atom": 0.0}, {"order": "parallel spins", "energy_meV_per_magnetic_atom": 0}, {"order": "spins opposed in none of the Cu–Cu pairs at 5.74 Å, all at 5.88 Å and half at 7.01 Å", "energy_meV_per_magnetic_atom": 0.0}, {"order": "spins opposed in none of the Cu–Cu pairs at 5.74 Å, none at 5.88 Å and all at 7.01 Å", "energy_meV_per_magnetic_atom": 0.0}, {"order": "spins opposed in all of the Cu–Cu pairs at 5.74 Å, none at 5.88 Å and half at 7.01 Å", "energy_meV_per_magnetic_atom": 0.2}]}, "structure": {"cell": {"a": 5.88, "b": 12.785, "c": 5.739, "beta": 110}, "sites": [["Ca", "4e", 0.4352, 0.1226, 0.7885], ["Cu", "2a", 0, 0, 0], ["H", "4e", 0.0881, 0.206, 0.0132], ["H", "4e", 0.2863, 0.1436, 0.2161], ["As", "4e", 0.2288, 0.6217, 0.0446], ["O", "4e", 0.0447, 0.1761, 0.5223], ["O", "4e", 0.1754, 0.136, 0.0443], ["O", "4e", 0.2402, 0.5378, 0.8156], ["O", "4e", 0.3055, 0.5541, 0.3134], ["O", "4e", 0.4527, 0.7063, 0.0487]], "relaxed_in": "r²SCAN+U (U = 3 eV on Cu)", "starting_structure": "a measured one from the Crystallography Open Database"}, "ground_state": {"method": "r²SCAN+U", "program": "dft", "energy_above_hull_meV_per_atom": 0}, "notes_on_the_results": {"notes": ["By their coarse meshes of k-points, the list's energies can be several meV off.", "The lowest orders that were compared lie within 1 meV per magnetic atom of each other, so in this method the crystal would order only below about 10 K, if at all, unless other pairs of spins couple more strongly.", "The magnetic order is undecided, since the lowest states are too close to rank with confidence. One of them has opposed spins and no net moment, and the values are for another.", "This is the lowest state found from nine collinear starts. The list's distances and energies, per Cu, are from rougher runs with fewer k-points, on the structure relaxed from parallel spins. In the rougher runs, an opposed order at 0.0 meV per Cu has a gap in r²SCAN+U that is 0.05 eV wider than parallel spins'. The list leaves out further states, from 0.0 up.", "The electrons with a U may settle in several states, and this is the lowest that a search found in this cell."]}}